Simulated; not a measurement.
{"formula": "DyPo", "space_group": "Fm-3m", "property": "phonon spectrum", "method": {"name": "harmonic phonons by finite displacements in r²SCAN+rVV10", "program": "Our DFT code for the forces and phonopy 4.13 for the interpolation, with our own scripts for the force constants and sums", "known_error": "In our tests of r²SCAN, 11 of 136 crystals with a measured structure had an imaginary mode, and in 7 crystals whose lowest mode was at 20i to 73i cm⁻¹, VASP's lay within 9 cm⁻¹ of it."}, "notes": ["The force constants are from frozen waves at 6 distinct wavevectors, on a superlattice that is at least 12 Å across.", "The electrons are smeared by 0.15 eV, which weakens any anomaly that comes from the Fermi surface.", "The zone's boundary is listed only where a wave doubles the cell.", "In a metal an imaginary mode can depend on the functional: in our test on a compound without moments, one of about 70i cm⁻¹ in r²SCAN was a real 75 in PBEsol.", "The k-points can move a metal's low modes far: in our tests a denser mesh raised one by half in one metal, and made a large imaginary one real in another.", "The dispersion's lines are in the reciprocal axes of the conventional cell, and run from Γ up to the wave that doubles the primitive cell. A point with * is interpolated, which is least sure for the lowest branches, and can make a real mode imaginary.", "A negative frequency is an imaginary one.", "The vibrations are calculated without spin–orbit coupling, which can shift them with such heavy atoms.", "Our tests of these vibrations against measurement had no crystal with a partly filled 4f shell in the core.", "The remaining notes are on the crystal's structure and ground state.", "A real form can lie above another if it is made at high pressure or temperature. DFT can also misrank two forms, as r²SCAN puts rutile above anatase, and hcp Co above bcc.", "Nearly all the compounds of Po from which the hull is built are copies of like elements' compounds, so a missing competing phase is likelier than usual.", "Dy is calculated as trivalent, with its 4f electrons held in the core, so their moment and levels are left out. Its PAW file is pslibrary's, regenerated with an added f projector that was set by agreement with VASP.", "The ground state's values with spin–orbit coupling are our DFT code's without it, plus the changes that VASP finds in r²SCAN, since our DFT code can't add it with our PAW files that hold 4f electrons in the core."], "caution": "Some of these results are doubtful; see the notes after them.", "values": {"has_imaginary_modes": true, "most_imaginary_frequency_cm-1": -37, "most_imaginary_at": "X", "highest_frequency_cm-1": 129, "optical_frequencies_at_gamma_cm-1": [129, 129, 129], "frequencies_at_zone_boundary_cm-1": {"X": [-37, 11, 11, 128, 128, 128], "L": [26, 81, 81, 94, 94, 102]}, "dispersion_cm-1": {"(ζ, 0, 0)": {"ζ = 0": [0, 0, 0, 129, 129, 129], "ζ = 1/4*": [12, 12, 49, 116, 129, 129], "ζ = 1/2": [18, 18, 72, 98, 129, 129], "ζ = 3/4*": [16, 16, 24, 119, 128, 128], "ζ = 1": [-37, 11, 11, 128, 128, 128]}, "(ζ, ζ, 0)": {"ζ = 0": [0, 0, 0, 129, 129, 129], "ζ = 1/4*": [17, 47, 51, 115, 117, 129], "ζ = 1/2": [17, 55, 76, 94, 100, 127], "ζ = 3/4*": [-27, 30, 40, 115, 115, 126], "ζ = 1": [-37, 11, 11, 128, 128, 128]}, "(ζ, ζ, ζ)": {"ζ = 0": [0, 0, 0, 129, 129, 129], "ζ = 1/8*": [25, 28, 28, 125, 126, 126], "ζ = 1/4*": [42, 52, 52, 114, 117, 117], "ζ = 3/8*": [39, 70, 70, 103, 103, 104], "ζ = 1/2": [26, 81, 81, 94, 94, 102]}}, "density_of_states": {"bin_width_cm-1": 10, "percent_of_modes": [1, 7, 8, 6, 6, 7, 6, 5, 0, 8, 11, 12, 20], "percent_imaginary": 5.4}, "mean_frequency_cm-1": null, "zero_point_energy_meV_per_atom": null, "vibrational_entropy_J_per_K_mol_atoms": null, "isochoric_heat_capacity_J_per_K_mol_atoms": null}, "structure": {"cell": {"a": 6.268}, "sites": [["Dy", "4a", 0, 0, 0], ["Po", "4b", 0.5, 0.5, 0.5]], "relaxed_in": "r²SCAN+rVV10", "starting_structure": "a measured one from the Crystallography Open Database"}, "ground_state": {"method": "r²SCAN+rVV10", "program": "our DFT code", "energy_above_hull_meV_per_atom": 74, "magnetic_order_without_4f_moments": "none"}, "notes_on_the_results": {"notes": ["The imaginary modes weren't calculated again with more k-points, although too few can make one where the bands are steep.", "There are imaginary modes at 2 of the 6 wavevectors that were calculated. The lowest calculated mode is 37i cm⁻¹ at X. It has 59% of its kinetic energy on Dy and 41% on Po, and moves the atoms mostly along the wavevector. Dy moves furthest. So the crystal, as calculated, would distort at 0 K, unless zero-point motion prevents it. Heat can make such a structure stable, which harmonic phonons can't show.", "The sums over the modes don't count as values, since they need every mode to be real. With every imaginary mode, which is 5.4% of all, taken as a real one of the same size, the sums over the zone give a mean frequency of 77 cm⁻¹, a zero-point energy of 14.3 meV per atom, and at 298 K an entropy of 55.6 and a heat capacity of 24.6 J/(K·mol of atoms). The lowest gap in the spectrum runs from 81 to 94 cm⁻¹.", "The remaining notes are on the crystal's structure and ground state.", "The crystal lies 74 meV per atom above another structure of this formula, one built by analogy with a form of YTe, in space group P-6m2."]}, "run_times": {"this_property": ["Our DFT code, r²SCAN+rVV10 single point (2 atoms, 16×16×16 k-mesh): 15 s on 4 vCPUs (Intel Xeon).", "Our DFT code, r²SCAN+rVV10 single point, 8 runs: from 39 s (4 atoms, 2,048 k-points) to 4.3 min (8 atoms, 1,024 k-points) on 16 vCPUs (Intel Xeon), summing to 15 min.", "phonopy, phonon spectrum and thermal properties from given force constants (2 atoms): 2 s on 4 vCPUs (Intel Xeon).", "phonopy, phonon density of states from given force constants (2 atoms): 3 s on 4 vCPUs (Intel Xeon).", "phonopy, phonon dispersion from given force constants (2 atoms): 2 s on 4 vCPUs (Intel Xeon).", "Together these used 3.9 vCPU-hours."]}}